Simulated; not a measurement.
{"formula": "NdTiO3", "space_group": "Pnma", "property": "surface energy and band edges", "of": {"face": "(1 0 0)", "termination": "2 O, with Nd at 0.76 Å beneath it as cut"}, "method": {"name": "r²SCAN+U (U = 1.4 eV on Ti) on a slab, with HSE06 for the band edges that are marked so", "program": "our DFT code", "known_error": "Magnets with a gap are untested, and on ten faces of other crystals ionisation energies were on average 0.8 eV too low in r²SCAN and 0.4 eV off in HSE06, and up to 1.7 and 1.1 too low. No slab in those tests had a U."}, "notes": ["The slab was started in the crystal's magnetic order, and no other was tried at the face.", "The moments are sizes, for each element's outermost atoms, however deep those lie. Each is within a sphere whose radius is about 0.4 of its atom's shortest bond, so a change in that bond at the face changes the value by that alone.", "The cut breaks 14.0 Nd–O (2.45 to 2.59 Å) and 9.4 Ti–O (2.10 Å) bonds per nm², for the two new faces together.", "The band edges leave out the 4f levels of Nd, which may really lie in the gap and set the ionisation energy or the affinity.", "The slab is bare and stoichiometric. A learned potential (PET-OMat) chose its cut and starting positions, from which r²SCAN+U relaxed it, with its middle held. A reconstruction may have been missed.", "The remaining notes are on the crystal's structure and ground state.", "Nd is calculated as trivalent, with its 4f electrons held in the core, so their moment and levels are left out. Its PAW file is pslibrary's, regenerated with an added f projector that was set by agreement with VASP.", "r²SCAN+U can choose the wrong magnetic order, or give one to a crystal that really has none.", "A U can give moments to a compound with one d electron that really has none, as it does the metal SrVO₃, and VO₂, whose ions really pair."], "caution": "Some of these results are doubtful; see the notes after them.", "values": {"surface_energy_J_per_m2": 1.33, "ionisation_energy_eV": 3.32, "electron_affinity_eV": 2.32, "ionisation_energy_hse06_eV": 3.68, "electron_affinity_hse06_eV": 1.77, "gap_at_face_eV": 0.99, "tensile_surface_stress_averaged_over_directions_N_per_m": 1.1, "outer_atoms_move_out_from_slab_middle_A": {"O": -0.22}, "moment_within_spheres_of_topmost_atoms_μB": {"Ti": 0.55}, "their_moment_within_spheres_in_the_crystal_μB": {"Ti": 0.68}}, "structure": {"cell": {"a": 5.772, "b": 7.78, "c": 5.498}, "sites": [["Nd", "4c", 0.0661, 0.25, 0.4818], ["Ti", "4a", 0, 0, 0], ["O", "4c", 0.4742, 0.25, 0.6012], ["O", "8d", 0.1971, 0.5486, 0.7007]], "relaxed_in": "r²SCAN+U (U = 1.4 eV on Ti)", "starting_structure": "a calculated one from the Materials Project", "slab": {"atoms": 60, "thickness_A": 17.3, "surface_cell": {"a": 5.5, "b": 7.78, "gamma": 90.0}}}, "ground_state": {"method": "r²SCAN+U", "program": "our DFT code", "energy_above_hull_meV_per_atom": 0, "magnetic_order_without_4f_moments": "ferromagnetic"}, "notes_on_the_results": {"notes": ["In HSE06 the crystal and the slab may have their open shells in different states, so its band edges are less sure.", "In the slab's middle, the orbitals that have a U started from the crystal's own filling. Near its faces they went on from a thinner slab's, which had started from that too. The free atoms were slightly shaken. Some or all of the outer Ti ions ended in another filling than the crystal's. The outer ions' other fillings weren't searched, and one may lie lower.", "The remaining notes are on the crystal's structure and ground state.", "The lowest calculated mixture of competing phases rests on the fitted energy of Ti, with which that metal's compounds are usually off by 0.1 eV for each of its atoms, and seldom by over 0.3. Alloys and other metal-rich compounds of Ti are left out in r²SCAN+U, and one of them might lower the mixture."]}, "run_times": {"this_property": ["The learned potential PET-OMat, first guess at the structure, which DFT may not use (20 atoms): 8 s on 4 vCPUs (Intel Xeon).", "The learned potential PET-OMat, screening and relaxations of candidate slabs, 4 runs: from 86 s (at most 96 atoms, 1 face) to 4.7 min (at most 96 atoms, 12 faces) on 16 vCPUs (AMD EPYC), summing to 11 min.", "Our DFT code, r²SCAN+U relaxation in a fixed cell, 8 runs (spin-polarised): from 41 s (20 atoms, 140 k-points, 5 steps) to 5.4 min (40 atoms, 20 k-points, cell with vacuum, 11 steps) on 16 vCPUs (AMD EPYC), summing to 24 min.", "Our DFT code, r²SCAN+U single point, 13 runs (spin-polarised): from 12 s (20 atoms, 140 k-points) to 23 min (60 atoms, 100 k-points, cell with vacuum) on 16 vCPUs (AMD EPYC), summing to 42 min.", "Our DFT code, r²SCAN+U single point with band energies, 3 runs (spin-polarised): from 11 s (20 atoms, 90 k-points, bands at 1 k-point) to 5.8 min (60 atoms, 30 k-points, bands at 38 k-points, cell with vacuum) on 16 vCPUs (AMD EPYC), summing to 10 min.", "Our DFT code, r²SCAN+U single point with band energies (20 atoms, 36 k-points, bands at 1 k-point, spin-polarised): 16 s on 4 vCPUs (AMD EPYC).", "Our DFT code, HSE06 single point, 3 runs (spin-polarised): from 2.4 min (20 atoms, 36 k-points) to 82 min (40 atoms, 9 k-points, cell with vacuum) on 16 vCPUs (AMD EPYC), summing to 2.5 h.", "Together these used 63 vCPU-hours.", "These runs were for 4 cuts of its faces together."]}}